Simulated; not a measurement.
{"formula": "Bi2Sn4Se7", "space_group": "C2/m", "property": "band gap", "method": {"name": "HSE06, without phonons or spin–orbit coupling, but for the values that name the coupling", "program": "dft", "known_error": "In our tests HSE06 closed several narrow gaps, of up to 0.3 eV, and an optical one of 0.75 eV. A zero can also be false where the real crystal has a lower symmetry."}, "notes": ["The calculation keeps the crystal's symmetry, so it could miss a gap that needs orbitals or charges to order, or atoms to pair."], "caution": "The crystal's structure or ground state is in some doubt; see the notes after the results.", "values": {"band_gap_eV": 0.0, "band_gap_with_spin_orbit_eV": 0.0}, "structure": {"cell": {"a": 13.391, "b": 5.937, "c": 9.414, "beta": 98.72}, "sites": [["Bi", "4i", 0.2109, 0, 0.1452], ["Sn", "4i", 0.0744, 0, 0.7337], ["Sn", "4i", 0.3586, 0, 0.5577], ["Se", "2a", 0, 0, 0], ["Se", "4i", 0.1475, 0, 0.4314], ["Se", "4i", 0.2819, 0, 0.8661], ["Se", "4i", 0.4202, 0, 0.2858]], "relaxed_in": "r²SCAN+rVV10", "starting_structure": "a calculated one from the Materials Project"}, "ground_state": {"method": "r²SCAN+rVV10", "program": "dft", "energy_above_hull_meV_per_atom": 58, "band_gap_eV": 0.0, "band_gap_with_spin_orbit_eV": 0.0, "magnetic_order": "none"}, "notes_on_the_results": {"notes": ["The valence and conduction bands overlap, by at least 0.13 eV.", "When HSE06 is made self-consistent with spin–orbit coupling, any gap is still under 0.05 eV.", "The remaining notes are on the crystal's structure and ground state.", "The ground state's bands, in r²SCAN+rVV10, touch or overlap only slightly, and that functional can close a real gap."]}, "run_times": {"this_property": ["HSE06 single point with band energies (13 atoms, 50 k-points, bands at 5 k-points): 78 s on 16 vCPUs (AMD EPYC).", "HSE06+SOC single point with band energies (13 atoms, 50 k-points, bands at 3 k-points): 8.9 min on 16 vCPUs (AMD EPYC).", "Together these used 2.7 vCPU-hours."]}}